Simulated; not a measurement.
{"formula": "KTaH2Cl8", "space_group": "P-1", "property": "spin–orbit splittings at the band edges", "method": {"name": "r²SCAN with spin–orbit coupling", "program": "dft", "known_error": "In our tests on 11 semiconductors with no atom heavier than tellurium, r²SCAN's split-off energies were typically 5% under the measured ones (in Carrier and Wei, arXiv:cond-mat/0403409), while its gaps are usually too narrow, and its spin splittings have had only one test against measurement (Sakano et al., arXiv:1205.3005)."}, "notes": ["The bands, and so the gap, were made self-consistent with spin–orbit coupling, with no atom moved.", "The crystal has an inversion, which with time reversal keeps every level twofold, so no band's spins are split.", "Coordinates of k are in the reciprocal axes of the conventional cell.", "The remaining notes are on the crystal's structure and ground state.", "The gap of a halide in r²SCAN+rVV10 is typically 25 to 35% too narrow, by our tests."], "values": {"r²SCAN_gap_without_the_coupling_eV": 3.21, "r²SCAN_gap_with_the_coupling_eV": 3.12, "valence_top_at": "Γ", "conduction_bottom_at": "zone-boundary point k = (0.5, −0.5, 0)", "valence_spin_splitting_meV": 0, "valence_spin_splitting_coefficient_α_eV_Å": 0, "conduction_spin_splitting_meV": 0, "conduction_spin_splitting_coefficient_α_eV_Å": 0}, "structure": {"cell": {"a": 6.2, "b": 6.429, "c": 8.65, "alpha": 116.26, "beta": 93.67, "gamma": 99.36}, "sites": [["K", "1a", 0, 0, 0], ["Ta", "1b", 0, 0, 0.5], ["H", "2i", 0.4515, 0.5225, 0.7937], ["Cl", "2i", 0.0564, 0.7104, 0.2268], ["Cl", "2i", 0.1559, 0.8026, 0.6368], ["Cl", "2i", 0.3524, 0.2306, 0.5306], ["Cl", "2i", 0.5013, 0.7214, 0.9384]], "relaxed_in": "r²SCAN+rVV10", "starting_structure": "a calculated one from the Alexandria database"}, "ground_state": {"method": "r²SCAN+rVV10", "program": "dft", "energy_above_hull_meV_per_atom": 20, "magnetic_order": "none"}, "notes_on_the_results": {"notes": ["Without the coupling, the conduction edge at the zone-boundary point k = (0.5, −0.5, 0) has three levels within 359 meV. With it, the second pair of levels there lies 196 meV higher than the first, and the third 557 meV higher. The closest fit to one threefold level has a split-off energy of 368 meV, with the reverse of the coupling's sign in p orbitals. That doesn't count as a value, since levels so far apart may be unrelated, and fit by chance.", "Without the coupling, the valence edge isn't a threefold level that lies clear of the other bands, so it gets no split-off energy."]}, "run_times": {"this_property": ["r²SCAN single point (12 atoms, 40 k-points): 9 s on 4 vCPUs (Intel Xeon).", "r²SCAN single point (12 atoms, 144 k-points): 11 s on 16 vCPUs (Intel Xeon).", "r²SCAN single point with band energies, 2 runs (12 atoms, 40 k-points): 9 s (bands at 145 k-points) and 11 s (bands at 98 k-points) on 16 vCPUs (Intel Xeon).", "r²SCAN single point with band energies (12 atoms, 40 k-points, bands at 30 k-points): 11 s on 4 vCPUs (Intel Xeon).", "r²SCAN+SOC single point with band energies (12 atoms, 40 k-points, with a search for the band edges over many further k-points): 7 s on 16 vCPUs (Intel Xeon).", "Together these used 11 vCPU-minutes."]}}